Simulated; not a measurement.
{"material": "amorphous SiO₂/largely crystalline HfO₂ with an oxide layer of Mo, at 3.6×10¹⁴ cations/cm²", "family": "thinner and thicker dipole layers between amorphous silica and largely crystalline hafnia", "design": {"dopant": "Mo", "codopant": null, "share": 50, "cations": 4}, "added_cations_1e14_per_cm2": {"Mo": 3.63}, "method": "Learned potentials made this structure. NEP89 quenched the two films, and PET-MAD relaxed them, and then, with every mass set to 25 u, melted the middle of the stack at 5000 K, held it at 3200 K for 4.5 ps, cooled it to 1400 K in 9 ps and then to 100 K, and relaxed it. r²SCAN at 500 eV (PAW, Γ point, dipole correction) then relaxed it for up to 12 steps, towards 0.12 eV/Å. Atoms tagged 0 stayed where the potentials put them, and those tagged 2 moved as one body. The undoped stacks' and crystalline oxides' values were calculated beforehand in the DFT code, with the same PAW files. A threshold shift is the vacuum step of a blank, which is the same stack with a layer of HfO₂, less this stack's. The blank's layer has as many cations as this one. What HSE06 adds to the blank is taken from a blank with eight. No cell was tested for whether bonds still join the silica to the hafnia.", "check_against_measurements": "At this dose the method failed its check. With La, Al and Y, mean shifts from the blank were 0.165 V off, where predicting no shift gives 0.166, though the three came out in the measured order. From the stack with no layer, which wasn't the check's zero, they were 0.05 V off. The measured values were interpolated or scaled from other doses, and the other elements and quantities are unchecked at this one. No measured shift was compared for Mo.", "limits": "There is no silicon channel, gate metal or fixed charge, and the layer was put at the interface by hand. The potentials have no explicit long-range electrostatics. PET-MAD's energies favour large dipoles more than r²SCAN's do, so it probably exaggerates differences between layers. The slab's free faces can set its gap. The melt's height is fixed by an assumed volume for each oxide, which the added thickness mostly repeats.", "note": "This is one small glass. Its step scatters from glass to glass by 0.6 to 1.2 V, depending on the layer, so only the mean of many is a prediction. A state's shares are as the DFT code divides it among the atoms, and another division would give other shares.", "zero_of_the_shifts": "The blank only adds HfO₂ to HfO₂, which should shift nothing, yet its vacuum step lies 0.21 ± 0.05 V from that of the stack with no layer, for an unknown cause. So the zero of these shifts is unsure by about that much, and those from the blank were mostly more negative than the measured ones. This layer's mean shift is negative from the blank and positive from the stack with no layer, so the calculation doesn't show which way it moves a threshold.", "r2SCAN": {"vacuum_step_hafnia_less_silica_eV": -1.261, "slab_gap_eV": 2.111, "highest_filled_state_shares": {"Si": 0.0, "O": 0.95, "Hf": 0.05, "Mo": 0.0}, "lowest_empty_state_shares": {"Si": 0.02, "O": 0.37, "Hf": 0.0, "Mo": 0.6}, "threshold_shift_V": -0.298, "largest_force_left_eV_per_angstrom": 0.096, "dopants": {"Mo": {"effective_coordination_number": 4.17, "oxygen_bond_angstrom": 1.804, "share_of_its_oxygens_on_Si": 0.41, "share_of_its_oxygens_on_Hf": 0.35}}, "Si_O_Si_bridges": 42, "oxygens_on_one_Si": 12, "O_O_bonds": 0}, "structure_from_the_learned_potentials": {"cell_angstrom": [10.5, 10.5, 29.0], "elements": "Si O Si O Si O Si Si O O O Si O Si O O O Si O O O O Si O Si O O O O Si O O O O O O Si Si Si Si Si O O O O O Si O O O O O O O O O Si O O O Si Si O O O Si O Si O O Si Si O O Hf Hf O O Hf O Hf O O O O Hf Hf O Hf O Hf O O Hf O O O O O Hf O Hf O O O O Hf O O O O Hf O O Hf O O Hf Hf O O Hf O Hf Hf O Hf O O O Hf O O O Hf O O O O O O Hf Hf O O O O O Mo O O Mo O O O O O O Mo Mo", "tags": "0101000011111101111111011001100100101110100001111000001000010100110100101212211221211221122211122111212111112212111122111222121212212212221212221111111111111111", "positions_angstrom": [[3.743, 9.258, 7.431], [5.022, 4.659, 13.608], [0.996, 9.025, 6.59], [3.544, 1.484, 10.899], [5.669, 6.847, 7.597], [3.729, 0.395, 7.644], [1.188, 6.043, 6.27], [9.689, 3.949, 6.039], [5.012, 1.937, 13.639], [9.924, 9.076, 12.295], [9.971, 6.042, 14.138], [8.694, 1.273, 9.497], [1.441, 8.33, 10.802], [1.433, 3.903, 10.909], [6.398, 7.084, 9.022], [8.021, 8.281, 14.539], [1.087, 2.345, 11.244], [6.738, 8.827, 13.704], [0.256, 4.562, 10.048], [8.81, 10.428, 10.391], [3.613, 7.264, 15.192], [1.531, 4.748, 12.31], [3.985, 4.706, 6.392], [7.148, 3.263, 12.674], [2.006, 1.013, 11.064], [5.349, 4.508, 5.466], [6.988, 3.467, 7.299], [8.59, 2.614, 10.445], [1.697, 0.21, 9.715], [10.188, 5.199, 8.704], [9.614, 4.097, 7.666], [7.264, 9.472, 12.327], [8.946, 6.193, 8.989], [3.477, 3.138, 6.63], [1.638, 8.263, 13.554], [4.702, 2.614, 8.712], [2.534, 3.994, 16.102], [4.972, 0.738, 14.805], [4.075, 2.849, 10.195], [4.295, 1.884, 7.327], [8.157, 3.788, 11.501], [2.595, 9.152, 6.282], [4.532, 5.652, 7.642], [8.241, 4.316, 5.333], [0.747, 9.041, 8.2], [2.824, 3.898, 10.079], [1.047, 8.993, 12.269], [8.195, 7.766, 10.78], [5.998, 10.036, 14.425], [8.18, 1.117, 6.295], [0.695, 7.567, 5.923], [9.844, 1.242, 8.304], [0.072, 10.287, 6.101], [0.232, 5.026, 5.452], [1.71, 0.003, 12.269], [2.716, 5.594, 5.866], [6.854, 4.629, 6.148], [5.634, 1.477, 6.515], [7.288, 1.22, 8.706], [5.083, 3.427, 11.301], [9.772, 1.103, 6.653], [5.537, 3.257, 12.853], [5.046, 8.304, 7.094], [3.22, 8.6, 8.824], [7.508, 5.137, 10.8], [7.682, 6.521, 9.907], [6.85, 6.189, 6.658], [1.782, 9.117, 9.427], [0.929, 5.877, 7.881], [10.278, 2.436, 5.855], [8.575, 9.193, 11.416], [7.044, 1.832, 7.21], [7.086, 8.582, 19.678], [3.098, 3.104, 21.654], [5.422, 1.539, 18.155], [1.849, 6.596, 23.24], [5.953, 4.85, 23.664], [4.191, 6.774, 17.975], [2.993, 10.106, 19.415], [0.703, 4.847, 23.667], [1.85, 3.098, 23.24], [3.583, 10.393, 14.936], [8.348, 3.098, 21.654], [7.224, 1.082, 18.92], [0.263, 1.404, 17.124], [9.761, 8.346, 22.136], [7.1, 3.099, 23.241], [4.204, 4.911, 19.86], [2.714, 3.02, 19.538], [0.705, 8.347, 23.661], [4.512, 8.35, 22.136], [5.627, 10.1, 21.851], [4.339, 1.376, 19.997], [5.14, 4.886, 18.016], [8.766, 0.237, 15.508], [0.705, 1.349, 23.663], [8.347, 6.601, 21.654], [9.483, 1.365, 20.051], [6.537, 3.462, 18.5], [2.23, 9.044, 15.334], [3.146, 4.852, 23.612], [0.179, 4.97, 18.397], [0.375, 6.595, 21.851], [1.712, 3.882, 17.491], [4.311, 8.283, 20.015], [1.785, 8.45, 19.75], [8.456, 10.154, 19.572], [9.498, 6.659, 18.054], [0.378, 3.099, 21.85], [3.096, 10.098, 21.653], [1.563, 4.763, 19.88], [9.762, 4.846, 22.137], [1.498, 6.557, 17.996], [6.061, 6.074, 15.992], [0.442, 8.293, 18.193], [9.413, 9.692, 17.891], [8.397, 1.352, 23.612], [1.848, 10.097, 23.238], [5.61, 8.224, 18.354], [1.879, 1.253, 19.339], [0.925, 0.105, 14.811], [9.762, 1.349, 22.136], [5.954, 1.348, 23.666], [7.098, 6.599, 23.239], [8.327, 2.953, 19.379], [3.147, 8.349, 23.611], [2.859, 6.636, 19.538], [3.146, 1.35, 23.606], [9.634, 8.354, 20.024], [8.394, 4.85, 23.609], [4.512, 4.85, 22.137], [9.428, 3.492, 17.906], [8.397, 8.349, 23.612], [8.346, 10.1, 21.655], [8.235, 6.789, 19.589], [5.626, 3.099, 21.852], [3.097, 6.599, 21.654], [5.955, 8.351, 23.663], [3.995, 4.699, 16.115], [0.373, 10.098, 21.85], [2.041, 9.352, 17.362], [4.514, 1.349, 22.135], [7.1, 10.099, 23.241], [5.626, 6.601, 21.849], [6.574, 6.25, 18.674], [4.663, 10.064, 18.138], [9.482, 4.146, 12.386], [10.409, 8.382, 16.029], [0.69, 1.677, 15.544], [2.388, 2.435, 15.504], [10.232, 3.03, 14.69], [0.237, 4.635, 13.704], [5.778, 7.454, 13.617], [5.447, 1.426, 16.175], [7.133, 8.768, 16.98], [1.63, 4.806, 14.994], [4.052, 3.049, 18.036], [9.216, 4.893, 20.007], [4.931, 6.185, 14.714], [8.719, 9.14, 16.07]]}, "structure_after_r2SCAN": {"cell_angstrom": [10.5, 10.5, 29.0], "elements": "Si O Si O Si O Si Si O O O Si O Si O O O Si O O O O Si O Si O O O O Si O O O O O O Si Si Si Si Si O O O O O Si O O O O O O O O O Si O O O Si Si O O O Si O Si O O Si Si O O Hf Hf O O Hf O Hf O O O O Hf Hf O Hf O Hf O O Hf O O O O O Hf O Hf O O O O Hf O O O O Hf O O Hf O O Hf Hf O O Hf O Hf Hf O Hf O O O Hf O O O Hf O O O O O O Hf Hf O O O O O Mo O O Mo O O O O O O Mo Mo", "tags": "0101000011111101111111011001100100101110100001111000001000010100110100101212211221211221122211122111212111112212111122111222121212212212221212221111111111111111", "positions_angstrom": [[3.743, 9.258, 7.431], [5.124, 4.92, 13.533], [0.996, 9.025, 6.59], [3.565, 1.561, 10.914], [5.669, 6.847, 7.597], [3.729, 0.395, 7.644], [1.188, 6.043, 6.27], [9.689, 3.949, 6.039], [4.964, 2.198, 13.623], [9.934, 9.129, 12.294], [9.999, 6.256, 13.975], [8.7, 1.329, 9.493], [1.44, 8.377, 10.808], [1.454, 3.936, 10.878], [6.398, 7.084, 9.022], [8.092, 8.588, 14.519], [1.099, 2.382, 11.199], [6.797, 9.081, 13.673], [0.251, 4.583, 10.049], [8.886, 10.501, 10.381], [3.702, 7.53, 15.144], [1.578, 4.795, 12.264], [3.985, 4.706, 6.392], [7.161, 3.354, 12.656], [2.033, 1.062, 11.03], [5.349, 4.508, 5.466], [6.988, 3.467, 7.299], [8.586, 2.686, 10.42], [1.753, 0.24, 9.683], [10.188, 5.199, 8.704], [9.614, 4.097, 7.666], [7.287, 9.614, 12.242], [8.946, 6.193, 8.989], [3.477, 3.138, 6.63], [1.66, 8.393, 13.572], [4.702, 2.614, 8.712], [2.615, 4.302, 16.02], [5.031, 0.996, 14.77], [4.091, 2.916, 10.186], [4.295, 1.884, 7.327], [8.185, 3.861, 11.497], [2.595, 9.152, 6.282], [4.532, 5.652, 7.642], [8.241, 4.316, 5.333], [0.747, 9.041, 8.2], [2.828, 3.942, 10.027], [1.055, 9.064, 12.265], [8.223, 7.852, 10.726], [6.094, 10.345, 14.332], [8.18, 1.117, 6.295], [0.695, 7.567, 5.923], [9.844, 1.242, 8.304], [0.072, 10.287, 6.101], [0.232, 5.026, 5.452], [1.724, 0.062, 12.232], [2.716, 5.594, 5.866], [6.854, 4.629, 6.148], [5.634, 1.477, 6.515], [7.288, 1.22, 8.706], [5.083, 3.569, 11.264], [9.772, 1.103, 6.653], [5.554, 3.471, 12.818], [5.046, 8.304, 7.094], [3.22, 8.6, 8.824], [7.529, 5.22, 10.831], [7.7, 6.575, 9.908], [6.85, 6.189, 6.658], [1.79, 9.14, 9.424], [0.929, 5.877, 7.881], [10.278, 2.436, 5.855], [8.609, 9.268, 11.385], [7.044, 1.832, 7.21], [7.23, 8.933, 19.625], [3.252, 3.469, 21.597], [5.565, 1.888, 18.094], [2.004, 6.961, 23.184], [6.107, 5.216, 23.608], [4.324, 7.12, 17.919], [3.138, 10.464, 19.379], [0.857, 5.212, 23.61], [2.004, 3.463, 23.184], [3.679, 10.604, 14.913], [8.502, 3.463, 21.598], [7.38, 1.432, 18.824], [0.421, 1.669, 17.117], [9.916, 8.711, 22.08], [7.254, 3.464, 23.184], [4.364, 5.262, 19.798], [2.886, 3.383, 19.489], [0.86, 8.712, 23.604], [4.666, 8.715, 22.079], [5.781, 10.465, 21.794], [4.5, 1.748, 19.937], [5.292, 5.237, 17.942], [8.911, 0.555, 15.429], [0.859, 1.714, 23.607], [8.501, 6.966, 21.597], [9.62, 1.712, 19.992], [6.681, 3.809, 18.429], [2.294, 9.279, 15.297], [3.3, 5.217, 23.556], [0.32, 5.32, 18.352], [0.53, 6.96, 21.794], [1.834, 4.225, 17.43], [4.456, 8.633, 19.967], [1.93, 8.808, 19.695], [8.587, 10.509, 19.51], [9.627, 7.002, 17.996], [0.532, 3.464, 21.794], [3.25, 10.463, 21.596], [1.72, 5.124, 19.825], [9.917, 5.212, 22.081], [1.634, 6.912, 17.95], [6.162, 6.343, 15.939], [0.572, 8.637, 18.156], [9.53, 10.01, 17.828], [8.551, 1.717, 23.555], [2.003, 10.462, 23.181], [5.749, 8.577, 18.315], [2.043, 1.619, 19.305], [1.062, 0.401, 14.746], [9.917, 1.714, 22.08], [6.108, 1.714, 23.609], [7.252, 6.964, 23.183], [8.475, 3.296, 19.313], [3.301, 8.714, 23.554], [3.004, 6.988, 19.487], [3.3, 1.715, 23.549], [9.783, 8.706, 19.966], [8.548, 5.215, 23.552], [4.666, 5.215, 22.08], [9.583, 3.828, 17.851], [8.552, 8.714, 23.556], [8.5, 10.465, 21.598], [8.374, 7.14, 19.536], [5.78, 3.464, 21.795], [3.251, 6.964, 21.597], [6.109, 8.716, 23.607], [4.071, 5.012, 16.025], [0.528, 10.463, 21.794], [2.15, 9.689, 17.296], [4.668, 1.714, 22.078], [7.254, 10.464, 23.185], [5.78, 6.966, 21.793], [6.71, 6.602, 18.628], [4.793, 10.411, 18.113], [9.517, 4.218, 12.374], [10.531, 8.708, 15.971], [0.808, 1.942, 15.526], [2.498, 2.729, 15.466], [10.296, 3.266, 14.692], [0.274, 4.821, 13.644], [5.85, 7.716, 13.593], [5.536, 1.693, 16.124], [7.247, 9.149, 16.939], [1.67, 5.085, 14.922], [4.201, 3.408, 17.965], [9.37, 5.245, 19.948], [5.011, 6.437, 14.673], [8.836, 9.465, 16.012]]}, "run_times": ["melt and quench of 2 cells with the learned potential PET-MAD, 64 runs (160 atoms): 2,015 to 5,347 s each on 4 vCPUs (AMD EPYC, Intel Xeon).", "r²SCAN relaxation, 128 runs (160 atoms): 120 to 696 s each on 16 vCPUs (AMD EPYC, Intel Xeon).", "HSE06 single point, 4 runs (160 atoms): 704 to 788 s each on 16 vCPUs (AMD EPYC, Intel Xeon)."]}